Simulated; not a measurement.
{"formula": "Y2Sc6Zr", "space_group": "P-62m", "property": "a calculation that gave no result", "of": {"calculation": "the spins' linear response", "settings": {"transition": "Curie", "functional": "r2SCAN"}}, "method": {"name": "the spins' linear response, for the crystal as relaxed in r²SCAN", "program": "dft"}, "notes": ["The remaining notes are on the crystal's structure and ground state.", "r²SCAN can give a metal moments that are too large, or that the real one lacks, and can choose the wrong order."], "caution": "The crystal's structure or ground state is in some doubt; see the notes after the results.", "structure": {"cell": {"a": 9.115, "c": 3.287}, "sites": [["Y", "2c", "1/3", "2/3", 0], ["Sc", "3f", 0.2986, 0, 0], ["Sc", "3g", 0.6627, 0, 0.5], ["Zr", "1b", 0, 0, 0.5]], "relaxed_in": "r²SCAN", "starting_structure": "a calculated one from the Alexandria database"}, "ground_state": {"method": "r²SCAN", "program": "dft", "energy_above_hull_meV_per_atom": 80, "magnetic_order": "ferrimagnetic"}, "notes_on_the_results": {"notes": ["The calculation in r²SCAN gave no ordering temperature. The response couldn't be completed, as happens where a moment dies on the finer mesh or the state is unstable, so there are no values.", "The remaining notes are on the crystal's structure and ground state.", "In its magnetic order, a distortion shifts atoms by up to 0.02 Å, which is averaged out in the structure that is given."]}, "run_times": {"this_calculation": ["r²SCAN single point (9 atoms, 72 k-points, spin-polarised, light settings): 26 s on 4 vCPUs (AMD EPYC).", "r²SCAN single point with exchange couplings, stopped by an error (9 atoms, 540 k-points, spin-polarised): 5.4 min on 16 vCPUs (AMD EPYC).", "Together these used 88 vCPU-minutes."]}}